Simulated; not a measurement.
{"formula": "MgGa2SiAs4", "space_group": "I-42m", "property": "point defect", "of": {"defect": "Tm on Mg's site"}, "method": {"name": "r²SCAN supercell at one k-point, searched from several starting structures in PBEsol, corrected for its size, and set against HSE06's band edges, with the 4f electrons of Tm held in the core, as many as Tm³⁺ has", "program": "VASP 6.6.1, with our DFT code for the band edges and the permittivity, and pydefect 0.10.1 for the correction", "known_error": "This sort of defect wasn't checked systematically, but donors' levels deeper than 0.1 eV were 0.4 eV from measured ones on average, and anion vacancies' 0.6 eV; any level at which the 4f shell of Tm gains or loses an electron is missing, and so is any charge that needs one; formation energies were 0.5 eV off for Schottky and Frenkel pairs, nearly all in halides, and a like calculation of neutral oxygen vacancies was 0.8 eV off."}, "notes": ["Charges from +1 to −1 were calculated, in a supercell of 48 atoms whose images lie 10.7 Å apart. There, at one mean-value k-point, away from Γ, VASP relaxed eleven defect structures with PBEsol, and then, with r²SCAN, the best at each charge that the defect held. A relaxation stops, often at its first step in the second functional, once it is predicted to gain under 4 meV more in the first or 8 meV in the second, and that gain is counted. One that runs out of steps may have up to 50 meV left. The size correction (after Kumagai and Oba) uses a static permittivity of 12.5.", "The 4f electrons of Tm are held in the core, so any band edge, level or trapping that they would bring is left out.", "Only the nearest neighbours are listed, so longer bonds may be left out.", "The remaining notes are on the crystal's structure and ground state.", "The gap in r²SCAN is typically 20 to 30% too narrow, by our tests."], "caution": "Some of these results are doubtful; see the notes after them.", "values": {"host_band_gap_eV": 1.55, "stable_charges": [1, 0], "transition_levels": [{"charges": "+1/0", "above_valence_band_eV": 1.54, "below_conduction_band_eV": 0.01, "kind": "shallow donor"}], "formation_energy_with_fermi_level_at_valence_band_top_eV": {"+1": 1.19, "0": 2.73}, "formation_energy_with_fermi_level_in_mid_gap_eV": 1.96, "growth_for_these_energies": {"favours_the_defect": "most", "chemical_potentials_from_elements_at_0_K_eV": {"Tm": -3.33, "Mg": -1.19}, "in_equilibrium_with": ["the phases into which the crystal would decompose, in its place", "solid MgSiAs₂ from the Materials Project", "solid SiAs (structure by analogy)", "solid TmAs from the Materials Project"]}}, "structure": {"cell": {"a": 5.769, "c": 11.111}, "sites": [["Mg", "2a", 0, 0, 0], ["Ga", "4d", 0, 0.5, 0.25], ["Si", "2b", 0, 0, 0.5], ["As", "8i", 0.2341, 0.2341, 0.3751]], "relaxed_in": "r²SCAN", "starting_structure": "a calculated one from the Alexandria database"}, "ground_state": {"method": "r²SCAN", "program": "our DFT code", "energy_above_hull_meV_per_atom": 14, "magnetic_order": "none"}, "notes_on_the_results": {"notes": ["Aligned by the mean electrostatic potential, HSE06's valence-band top lies 0.19 eV below r²SCAN's, and its conduction-band bottom 0.19 eV above r²SCAN's, whose gap is 1.18 eV with the supercell's settings. Unless it is said below, a deep level stays put while those edges move, so its depth changes by that edge's shift.", "The level (+1/0) is shallow: no deeper state of its electron was found by a search that began in PBEsol, and a hydrogen-like model with a calculated band mass of 0.12 free-electron masses binds it by roughly 0.011 eV. No negative state was found to be stable in the gap (though the crossing (+1/−1) lies only 0.34 eV inside the conduction band).", "At a charge of +1, it has 4 As at 2.71 Å, where Mg had 4 As at 2.58 Å.", "At a charge of −1 it or the atoms near it can rearrange, but the best such structure that was found misses being stable by 0.69 eV where it comes nearest: it has 6 As at 2.63 to 3.17 Å and 1 Ga at 3.21 Å, where Mg had 4 As at 2.58 Å, and lies 1.3 Å off the site.", "These energies put the crystal 14 meV per atom above its competing phases of other formulas, which is within the functional's error, so it is taken as level with them, which narrows the chemical potentials' range or fixes them.", "These numbers aren't settled, and are only for information. With the Fermi level at the valence-band top, the formation energy came out at 4.96 eV at a charge of −1."]}, "run_times": {"this_property": ["Our DFT code, r²SCAN single point (8 atoms, 75 k-points): 7 s on 4 vCPUs (AMD EPYC).", "Our DFT code, HSE06 single point with band energies (8 atoms, 75 k-points, bands at 2 k-points): 46 s on 16 vCPUs (AMD EPYC).", "Our DFT code, r²SCAN single point with band energies (8 atoms, 5×5×5 k-mesh, bands at 4 k-points): 8 s on 4 vCPUs (AMD EPYC).", "Our DFT code, r²SCAN DFPT Γ-point phonons, permittivity and Born charges with their ground state (8 atoms, 147 k-points, 8×8×8 k-mesh for the density and further k-points of its own for the field's response): 46 s on 16 vCPUs (AMD EPYC).", "pydefect, finite-size charge corrections, 11 runs: 2 s each on 4 vCPUs (AMD EPYC), summing to 22 s.", "Its runs, timed or not, include those on the perfect crystal, and any on an element, but not those behind its hull of competing phases."]}}